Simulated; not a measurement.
{"formula": "BaTiO3", "space_group": "P4mm", "property": "Seebeck coefficient against doping and temperature", "of": {"carriers": "holes"}, "method": {"name": "Boltzmann equation at a constant relaxation time, on r²SCAN's bands with spin–orbit coupling", "program": "The DFT code and BoltzTraP2 26.3.1", "known_error": "In our only tests with gaps over 1 eV in r²SCAN, on three oxides and TiCoSb, whose gaps reach 2.2 eV, it fell short of all 14 measured coefficients, typically by a third."}, "notes": ["BoltzTraP2 interpolated the bands from 215 k-points that symmetry leaves distinct, and misses further points near the edges by about 1 meV.", "Each mass is that of one parabolic band with as many holes and the same conductivity or Seebeck coefficient.", "While one sign of carrier conducts, the coefficient depends on how the relaxation time changes with energy, and not on its length. The second set of values has scattering in proportion to the density of states, which in doped crystals missed measurements by more, nearly always falling short, and sometimes had the wrong sign.", "Doping only moves the Fermi level in the static crystal's bands, which is crude at 10²¹ per cm³. Phonon drag and polarons are left out, and whether the crystal can be so doped or so heated isn't calculated.", "The remaining notes are on the crystal's structure and ground state.", "The gap in r²SCAN is typically 20 to 30% too narrow, by our tests."], "caution": "Some of these results are doubtful; see the notes after them.", "structure": {"cell": {"a": 3.972, "c": 4.113}, "sites": [["Ba", "1a", 0, 0, 0], ["Ti", "1b", 0.5, 0.5, 0.4819], ["O", "1b", 0.5, 0.5, 0.0391], ["O", "2c", 0.5, 0, 0.5221]], "relaxed_in": "r²SCAN", "starting_structure": "a measured one from the Crystallography Open Database"}, "values": {"net_doping_per_cm3": [1e+18, 1e+19, 1e+20, 1e+21], "seebeck_coefficient_microvolt_per_K": {"300 K": [644, 446, 251, 78], "600 K": [717, 518, 321, 131], "900 K": [763, 565, 368, 178]}, "seebeck_coefficient_with_scattering_by_density_of_states_microvolt_per_K": {"300 K": [598, 401, 217, 73], "600 K": [693, 495, 299, 114], "900 K": [731, 533, 335, 139]}, "seebeck_coefficient_by_axis_microvolt_per_K": {"a": {"300 K": [644, 446, 252, 78], "600 K": [716, 518, 320, 130], "900 K": [759, 561, 363, 171]}, "c": {"300 K": [541, 343, 144, 121], "600 K": [878, 690, 520, 477], "900 K": [1084, 888, 690, 477]}}, "conductivity_over_relaxation_time_1e18_per_ohm_m_s": {"300 K": [0.018, 0.18, 1.7, 16], "600 K": [0.016, 0.16, 1.6, 16], "900 K": [0.016, 0.16, 1.6, 15]}, "conductivity_over_relaxation_time_by_axis_1e18_per_ohm_m_s": {"a": {"300 K": [0.027, 0.26, 2.6, 24], "600 K": [0.025, 0.25, 2.4, 23], "900 K": [0.023, 0.23, 2.3, 22]}, "c": {"300 K": [0.00025, 0.0025, 0.02, 0.043], "600 K": [0.00018, 0.0018, 0.018, 0.24], "900 K": [0.00065, 0.0066, 0.068, 1.0]}}, "fermi_level_below_the_valence_band_top_eV": {"300 K": [-0.13, -0.07, 0.0, 0.11], "600 K": [-0.31, -0.19, -0.07, 0.09], "900 K": [-0.51, -0.33, -0.15, 0.06]}, "conductivity_mass_in_electron_masses": {"300 K": [1.6, 1.6, 1.6, 1.7], "600 K": [1.7, 1.7, 1.7, 1.8], "900 K": [1.8, 1.8, 1.8, 1.9]}, "seebeck_mass_in_electron_masses": {"300 K": [3.2, 3.2, 3.2, 2.7], "600 K": [2.8, 2.8, 2.8, 2.5], "900 K": [2.7, 2.7, 2.7, 2.6]}, "highest_power_factor_over_relaxation_time_1e10_W_per_m_K2_s": {"300 K": 14, "600 K": 28, "900 K": 47}, "doping_at_that_power_factor_per_cm3": {"300 K": 3e+20, "600 K": 7e+20, "900 K": 1e+21}, "seebeck_coefficient_at_that_power_factor_microvolt_per_K": {"300 K": 160, "600 K": 164, "900 K": 178}, "gap_of_these_bands_eV": 2.23}, "ground_state": {"method": "r²SCAN", "program": "dft", "energy_above_hull_meV_per_atom": 0, "magnetic_order": "none"}, "notes_on_the_results": {"notes": ["The bands have a gap of 2.23 eV, against a gap of 2.23 eV without spin–orbit coupling.", "Within 0.3 eV of their top, the valence bands have maxima at A (one valley). Valleys with a barrier of under 15 meV between them count as one.", "The values without an axis are for grains of all orientations side by side. It can conduct under 5% as well along c as it does at best, so the coefficient there is of little use.", "The highest power factor is sought among the dopings of 10¹⁷ to 10²¹ per cm³ that give the coefficient the carriers' own sign, and leave the Fermi level within 0.5 eV of the gap. At 900 K it is still rising at one of those limits."]}, "run_times": {"this_property": ["r²SCAN+SOC single point with band energies, 2 runs (5 atoms, 128 k-points): 20 s (bands at 70 k-points) and 20 s (bands at 58 k-points) on 4 vCPUs (AMD EPYC).", "r²SCAN+SOC single point with band energies (5 atoms, 128 k-points, bands at 127 k-points): 14 s on 16 vCPUs (AMD EPYC).", "BoltzTraP2, band interpolation and Boltzmann transport (5 atoms, 12 bands, 215 irreducible k-points): 9 s on 4 vCPUs (AMD EPYC).", "BoltzTraP2, band interpolation and search for valleys (5 atoms, 12 bands, 215 irreducible k-points): 4 s on 4 vCPUs (AMD EPYC).", "Together these used 7.3 vCPU-minutes."]}}